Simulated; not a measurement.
{"formula": "Ca3BiN", "space_group": "Pm-3m", "property": "surface energy and band edges", "of": {"face": "(1 0 0)", "termination": "half a plane of Ca2N, with CaBi at 2.44 Å beneath it as cut"}, "method": {"name": "r²SCAN on a slab, with HSE06 for the band edges that are marked so", "program": "dft", "known_error": "In our tests on ten faces, ionisation energies were on average 0.4 eV off in HSE06 and 0.8 in r²SCAN, and up to 1.1 and 1.7 too low (MgO), and seven faces' affinities 0.3 and 0.4 eV off on average, and up to 0.9 and 1.2; the surface energy is untested."}, "notes": ["The band edges are the crystal's own, and leave out the face's states in the gap.", "The cut leaves half of one plane on each side, and a face that ends in a whole plane can have very different values.", "The cut breaks 16.8 Ca–Bi (3.45 Å) and 8.4 Ca–N (2.44 Å) bonds per nm², for the two new faces together.", "The slab is bare and stoichiometric. A learned potential (PET-OMat) chose its cut and starting positions, from which r²SCAN relaxed it, with its middle held. A reconstruction may have been missed.", "The remaining notes are on the crystal's structure and ground state.", "The ground state's two gaps alone don't show whether spin–orbit coupling has inverted the bands.", "Without spin–orbit coupling, the gap in r²SCAN of a compound of Pb, Bi or Po can be far wider than the real one, as it is in PbTe and Bi₂Te₃.", "With spin–orbit coupling a gap in r²SCAN is usually too narrow, unless the bands are inverted, so it needn't be nearer the real one than the gap without."], "caution": "Some of these results are doubtful; see the notes after them.", "values": {"surface_energy_J_per_m2": 1.11, "ionisation_energy_eV": 2.19, "electron_affinity_eV": 1.46, "ionisation_energy_hse06_eV": 2.35, "electron_affinity_hse06_eV": 1.3, "gap_at_face_eV": 0.55, "empty_surface_states_below_conduction_bottom_eV": 0.18, "tensile_surface_stress_averaged_over_directions_N_per_m": 0.7, "outer_atoms_move_out_from_slab_middle_A": {"Ca": {"least": -0.19, "greatest": -0.06}, "N": -0.12}}, "structure": {"cell": {"a": 4.885}, "sites": [["Ca", "3c", 0, 0.5, 0.5], ["Bi", "1a", 0, 0, 0], ["N", "1b", 0.5, 0.5, 0.5]], "relaxed_in": "r²SCAN", "starting_structure": "a measured one from the Crystallography Open Database", "slab": {"atoms": 50, "thickness_A": 24.4, "surface_cell": {"a": 4.89, "b": 9.77, "gamma": 90.0}}}, "ground_state": {"method": "r²SCAN", "program": "dft", "energy_above_hull_meV_per_atom": 0, "magnetic_order": "none"}, "notes_on_the_results": {"notes": ["The values leave out spin–orbit coupling, which takes the crystal's gap from 0.73 to 0.39 eV, and can move both band edges. If it inverts the bands, the real face may have states that cross the gap.", "Another cut of this face, which the learned potential puts about as low or lower, wasn't calculated to the end or failed a check."]}, "run_times": {"this_property": ["The learned potential PET-OMat, first guess at the structure, which DFT may not use (5 atoms): 9 s on 4 vCPUs (AMD EPYC).", "The learned potential PET-OMat, screening and relaxations of candidate slabs, 3 runs (at most 128 atoms): from 37 s (1 face) to 77 s (7 faces) on 16 vCPUs, summing to 2.6 min.", "r²SCAN single point, 11 runs: from 6 s (5 atoms, 300 k-points) to 57 s (30 atoms, 10 k-points, cell with vacuum) on 4 vCPUs, summing to 4.9 min.", "r²SCAN single point, 12 runs (cell with vacuum): from 25 s (25 atoms, 30 k-points) to 2.4 min (45 atoms, 60 k-points) on 16 vCPUs (AMD EPYC), summing to 13 min.", "r²SCAN relaxation in a fixed cell, 9 runs (cell with vacuum): from 35 s (25 atoms, 20 k-points, 5 steps) to 2.9 min (45 atoms, 32 k-points, 6 steps) on 16 vCPUs, summing to 12 min.", "r²SCAN single point with band energies, 3 runs (cell with vacuum): from 1.8 min (50 atoms, 18 k-points, bands at 18 k-points) to 3.2 min (90 atoms, 9 k-points, bands at 12 k-points) on 16 vCPUs, summing to 7.6 min.", "r²SCAN single point with band energies, 2 runs (5 atoms, bands at 1 k-point): 6 s (128 k-points) and 6 s (256 k-points) on 4 vCPUs (AMD EPYC).", "HSE06 single point (5 atoms, 128 k-points): 7 s on 16 vCPUs (AMD EPYC).", "HSE06 single point, 3 runs (cell with vacuum): from 8.5 min (25 atoms, 12 k-points) to 19 min (30 atoms, 10 k-points) on 16 vCPUs (AMD EPYC), summing to 40 min.", "HSE06 single point (60 atoms, 4 k-points, cell with vacuum): 32 min on 32 vCPUs (AMD EPYC).", "Together these used 37 vCPU-hours.", "These runs were for 5 cuts of its faces together."]}}